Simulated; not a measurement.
{"formula": "V2AuAl", "space_group": "P4/mmm", "property": "magnetic moments under pressure", "method": {"name": "r²SCAN, from cells of slightly less and more volume with the shape and atoms relaxed, at 0 K", "program": "dft", "known_error": "In our tests of r²SCAN on three strongly magnetic metals, the net moment's fall with pressure was within 12% of the measured one in two of them, but three times too small in YFe₂, and in 29 crystals whose d ln m/d ln V was 1 or more, another meta-GGA found no magnetic order in half, and typically differed by a factor of two in the rest."}, "notes": ["r²SCAN can give V, Cr or Mn moments that are too large, or that the real metal lacks, and may then make it far too soft. In one test, on ten metals in which a third or more of the atoms were of those elements and had at least 1 μB, three bulk moduli were 24 to 43% below the measured ones, and the rest within 18%.", "The values leave out spin–orbit coupling.", "The remaining notes are on the crystal's structure and ground state.", "r²SCAN can give a metal moments that are too large, or that the real one lacks, and can choose the wrong order.", "r²SCAN's large moments on V made several metals' volumes over 5% too large in our tests."], "values": {"log_moment_slope_with_log_volume": 1.62, "hydrostatic_bulk_modulus_GPa": 144}, "structure": {"cell": {"a": 3.731, "c": 4.297}, "sites": [["V", "2e", 0, 0.5, 0.5], ["Au", "1a", 0, 0, 0], ["Al", "1c", 0.5, 0.5, 0]], "relaxed_in": "r²SCAN", "starting_structure": "a calculated one from the Alexandria database"}, "ground_state": {"method": "r²SCAN", "program": "dft", "energy_above_hull_meV_per_atom": 0, "magnetic_order": "antiferromagnetic"}, "notes_on_the_results": {"notes": ["With 2% less and more volume (steps of 0.02 in ln V), and the shape and atoms relaxed, in the same magnetic order, the pressure changes by +3.01 and −2.74 GPa, which is a bulk modulus of 144 GPa. Each 1% of volume changes a by 0.37% and c by 0.26%.", "The integral of the spin density's size, which is 0.96 μB per atom, changes by −3.26% when squeezed and by +3.23% when stretched, so d ln m/d ln V is 1.62."]}, "run_times": {"this_property": ["r²SCAN relaxation in a fixed cell, 5 runs (8 atoms, 726 k-points, spin-polarised, 1 step): 9 to 24 s each on 16 vCPUs, summing to 80 s."]}}